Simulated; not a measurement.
{"formula": "Ba2BiInSe5", "space_group": "Cmc2_1", "property": "relaxed structure and ground state", "method": {"name": "vdW-DF2", "program": "VASP 6.6.1", "in_general": "The crystal is relaxed with density functional theory in VASP, a plane-wave PAW code, using vdW-DF2, a nonlocal van der Waals functional, with spin. DFT starts from a learned potential's guess (PET-MAD or PET-OMat) where that lies near the starting structure, and from the starting structure too where the guess goes far. A few collinear magnetic orders are tried wherever a moment survives, and the relaxation keeps the starting symmetry unless such an order lowers it. All this is at 0 K, for perfectly ordered crystals, without zero-point energy, spin–orbit coupling or a Hubbard U. VASP gives the energies, forces and stresses, and our own optimiser moves the atoms and the cell, with the stress corrected for the finite cutoff.", "caveats": ["Spin–orbit coupling, which is left out, may narrow or close this gap. In our tests on 266 insulators with bismuth, pooled over methods from PBE and r²SCAN to hybrids and G₀W₀, it took 0.45 eV off the gap in the median, and up to 1.7."]}, "values": {"volume_Å3_per_atom": 34.02, "density_g_per_cm3": 5.39, "formation_energy_eV_per_atom": -1.282, "band_gap_eV": 0.8, "least_direct_gap_eV": 0.88, "magnetic_order": "none"}, "structure": {"cell": {"a": 4.48, "b": 19.973, "c": 13.686}, "sites": [["Ba", "4a", 0, 0.1127, 0], ["Ba", "4a", 0, 0.1284, 0.3728], ["Bi", "4a", 0, 0.2175, 0.6603], ["In", "4a", 0, 0.4425, 0.2414], ["Se", "4a", 0, 0.0446, 0.6282], ["Se", "4a", 0, 0.2823, 0.0126], ["Se", "4a", 0, 0.3141, 0.3179], ["Se", "4a", 0, 0.3577, 0.6835], ["Se", "4a", 0, 0.4956, 0.9119]], "relaxed_in": "vdW-DF2", "starting_structure": "a measured one from the Crystallography Open Database", "before_relaxation": {"space_group": "Cmc2_1", "cell": {"a": 4.328, "b": 19.117, "c": 13.181}, "sites": [["Ba", "4a", 0, 0.1128, 0], ["Ba", "4a", 0, 0.1284, 0.3758], ["Bi", "4a", 0, 0.218, 0.6638], ["In", "4a", 0, 0.4408, 0.2426], ["Se", "4a", 0, 0.0444, 0.6325], ["Se", "4a", 0, 0.2837, 0.0185], ["Se", "4a", 0, 0.3123, 0.321], ["Se", "4a", 0, 0.3587, 0.6855], ["Se", "4a", 0, 0.4965, 0.9127]]}}, "measured": ["Measured at an unlisted temperature: a = 4.328 Å, b = 19.117 Å and c = 13.181 Å (Lin et al., Journal of Materials Chemistry, 2012; COD 7215114). The relaxed volume is 12.3% larger. In the measured cell, the relaxed fractional coordinates put every atom within 0.06 Å of its measured place."], "notes_on_the_results": {"notes": ["Relaxed Ba₂BiInSe₅: space group Cmc2_1, 18 atoms in the primitive cell, 34.02 Å³ per atom, 5.39 g/cm³", "Neighbours: Ba1 and Ba2 have 8 Se at 3.38 to 3.88 Å. Bi has 6 Se at 2.82 to 3.48 Å [BiSe₆ octahedron, uneven bonds, angles 84 to 97°]. In has 4 Se (1 at 2.64, 2 at 2.74 and 1 at 2.77 Å) [InSe₄ tetrahedron, angles 96 to 117°]. Se1 has 2 In at 2.74 Å (110° apart), 1 Bi at 3.48 Å and 2 Ba at 3.60 and 3.88 Å. Se2 has 2 Bi at 3.02 Å (96° apart) and 3 Ba (1 at 3.39 and 2 at 3.44 Å). Se3 has 1 In at 2.77 Å, 2 Bi at 3.17 Å and 3 Ba (2 at 3.66 and 1 at 3.78 Å). Se4 has 1 Bi at 2.82 Å and 4 Ba (2 at 3.42 and 2 at 3.44 Å). Se5 has 1 In at 2.64 Å and 4 Ba (2 at 3.38 and 2 at 3.45 Å).", "Formation energy: −1.282 eV per atom, from bcc Ba (space group Im-3m), rhombohedral Bi (space group R-3m), tetragonal In (space group I4/mmm) and trigonal Se (space group P3_121).", "Magnetism: no moments survive from a start with parallel spins.", "Band gap (vdW-DF2): 0.80 eV, indirect, from a point near k = (0.25, 0, 0) to Γ. The least direct gap is 0.88 eV, at Γ. Spin–orbit coupling, which is left out, may narrow or close this gap. In our tests on 266 insulators with bismuth, pooled over methods from PBE and r²SCAN to hybrids and G₀W₀, it took 0.45 eV off the gap in the median, and up to 1.7. Here k is in the reciprocal axes of the conventional cell."]}, "run_times": {"this_calculation": ["VASP, vdW-DF2 single point, 2 runs (18 atoms): 3.0 min (10 k-points, spin-polarised, light settings) and 3.3 min (40 k-points) on 32 vCPUs (AMD EPYC).", "The learned potential PET-OMat, finite-difference Hessian to precondition DFT's relaxation (18 atoms): 10 s on 4 vCPUs (AMD EPYC).", "VASP, vdW-DF2 relaxation (18 atoms, 20 k-points, 5 steps): 8.6 min on 32 vCPUs (AMD EPYC).", "VASP, vdW-DF2 single point with band energies (18 atoms, 40 k-points, bands at 89 k-points): 9.6 min on 32 vCPUs (Intel Xeon).", "Together these used 13 vCPU-hours."]}}